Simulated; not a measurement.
{"formula": "Sr2MnTeO6", "space_group": "I4/m", "property": "band gap and magnetic moments under pressure", "method": {"name": "r²SCAN+U (U = 1.7 eV on Mn), from cells of slightly less and more volume with the shape and atoms relaxed, at 0 K", "program": "dft", "known_error": "In our tests of r²SCAN on nine mostly stiff crystals without moments, the gap's dE/d ln V was on average 1.0 eV from the measured one and its dE/dP 7 meV per GPa, though a soft crystal's error per GPa can be many times that, and those tests say nothing of a magnet's slopes."}, "notes": ["The slopes leave out spin–orbit coupling, which can change them.", "The remaining notes are on the crystal's structure and ground state.", "In our tests on oxides of divalent Mn or Ni, the gap in r²SCAN with a U was mostly too narrow, by up to 1.8 eV.", "r²SCAN+U can choose the wrong magnetic order, or give one to a crystal that really has none."], "caution": "Some of these results are doubtful; see the notes after them.", "structure": {"cell": {"a": 5.651, "c": 8.146}, "sites": [["Sr", "4d", 0, 0.5, 0.25], ["Mn", "2a", 0, 0, 0], ["Te", "2b", 0, 0, 0.5], ["O", "4e", 0, 0, 0.2627], ["O", "8h", 0.2168, 0.3093, 0]], "relaxed_in": "r²SCAN+U (U = 1.7 eV on Mn)", "starting_structure": "a calculated one from the Open Quantum Materials Database"}, "values": {"gap_slope_with_pressure_meV_per_GPa": -9.7, "gap_slope_with_log_volume_eV": 1.31, "least_direct_gap_slope_with_log_volume_eV": 1.3, "log_moment_slope_with_log_volume": 0.08, "hydrostatic_bulk_modulus_GPa": 135}, "ground_state": {"method": "r²SCAN+U", "program": "dft", "energy_above_hull_meV_per_atom": 0, "band_gap_eV": 1.69, "band_gap_with_spin_orbit_eV": 1.7, "magnetic_order": "antiferromagnetic"}, "notes_on_the_results": {"notes": ["With 2% less and more volume (steps of 0.02 in ln V), and the shape and atoms relaxed, in the same magnetic order, the pressure changes by +2.84 and −2.58 GPa, which is a bulk modulus of 135 GPa. Each 1% of volume changes a by 0.36% and c by 0.28%.", "The r²SCAN+U gap changes by −23 meV when squeezed and by +29 meV when stretched, so dE/d ln V is 1.31 eV and dE/dP is −9.7 meV per GPa.", "The gap stays direct, so the least direct gap has nearly the same slope.", "The integral of the spin density's size, which is 0.49 μB per atom, changes by −0.17% when squeezed and by +0.16% when stretched, so d ln m/d ln V is 0.08.", "Its elastic constants didn't settle whether the structure is mechanically stable, and these results are for it with its symmetry kept."]}, "run_times": {"this_property": ["r²SCAN+U relaxation in a fixed cell, 5 runs (20 atoms, 150 k-points, spin-polarised): from 13 s (1 step) to 24 s (3 steps) on 16 vCPUs (AMD EPYC), summing to 87 s.", "r²SCAN+U single point with band energies, 3 runs (20 atoms, 150 k-points, spin-polarised): from 15 s to 18 s (both of those: bands at 30 k-points) on 16 vCPUs (AMD EPYC), summing to 49 s.", "Together these used 36 vCPU-minutes."]}}